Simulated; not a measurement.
{"material": "PtSn₂ on 4H-SiC(000-1)", "family": "contacts to silicon carbide", "design": {"semiconductor": "4H-SiC", "face": "(000-1)", "contact": "PtSn2"}, "name": "PtSn₂ on 4H-SiC(000-1)", "semiconductor": "4H-SiC", "semiconductor_face": "(000-1)", "contact": "PtSn2", "contact_structure": "relaxed from COD 1539835", "contact_space_group": "Fm-3m", "spin": "none, so any magnetic order is left out", "terminating_element": null, "segregated_element": null, "method": "Periodic cells of alternating semiconductor and contact, each with two interfaces and its own orientation of the contact, which takes the strain. The learned potential PET-MAD chose each cell's endings and arrangement. Our DFT code then relaxed all but the semiconductor's middle in r²SCAN (PAW, 480 eV). A barrier joins r²SCAN's Fermi level to the bulk's HSE06 band edges through the electrostatic potential in that middle, with spin–orbit coupling in the valence edge. It is the named face's, and the interface energy is the mean of that face's and the opposite one's. The interface energy is against the bulk semiconductor and the strained contact, whose strain energy is the learned potential's, at the chemical potentials given, and against the pure element for any added atoms. A relaxation has settled once its forces are under 0.12 eV/Å and the next step promises under 0.03 eV, or once they are under 0.35 eV/Å and two steps have gained under 0.03 eV.", "check_against_measurements": {"summary": "This method failed its comparison with measurements on such contacts. Against 8 published barriers of cleanly laid or reacted contacts on bare 6H-SiC, it was 0.39 eV off (root mean square), and 0.18 eV too high on average. Seven more, on oxygen-covered 3C-SiC, were 0.71 eV too low. Over all 15, the difference between two contacts was 0.51 eV off, which is worse than the 0.41 eV of predicting none, and had the right sign in only 12 of 23 pairs that differ by 0.2 eV or more. Most compounds, and interface energies, are unchecked. The calculated gaps are 0.11 to 0.14 eV under the measured ones in Hara's thesis (Kyoto University). So these values are this method's, and aren't known to be a real contact's.", "properties": {}}, "notes": ["on this polar face the barrier is rough, as the potential's slope in the semiconductor's middle is followed in a straight line to the face", "every interface is clean and at 0 K; the search lets the outer 3 to 4 Å of each crystal mix, which for a reactive metal can take up most or all of the contact, as that may be only 11 Å thick", "the search is short and can miss the lowest arrangement, and the barriers have no image lowering or band bending", "the k-mesh is shifted to leave out the zone's centre, so states at a band's very edge aren't sampled; a negative barrier means that the Fermi level lies in the band, and its size is rough", "VASP supplied the band edges' small steps from the k-mesh to the true extrema, and the spin–orbit shift", "the search could add or remove outer atoms, so the element that meets the contact needn't be the one that usually ends this face"], "electron_barrier_eV": 1.3, "hole_barrier_eV": 1.83, "hse06_band_gap_eV": 3.14, "interface_energy_J_per_m2": 1.51, "values_are": "means over the cells", "cells_without_a_result": 0, "barrier_standard_error_eV": 0.19, "barrier_standard_error_is": "from the 0.27 eV by which such a contact's cells usually scatter", "chemical_potentials_against_the_elements_eV": {"Si": -0.36, "C": -0.36, "Pt": -0.78, "Sn": -0.39}, "cells": [{"contact_face": "(111)", "contact_strains_percent": [2.5, 2.5], "area_angstrom2": 57.4, "formula": "C56Pt17Si64Sn24", "electron_barrier_eV": 1.21, "hole_barrier_eV": 1.92, "interface_energy_J_per_m2": 1.46, "rough_electron_barrier_at_the_opposite_face_eV": 1.59, "k_mesh": [4, 4, 1], "largest_force_eV_per_angstrom": 0.101, "relaxation_settled": true, "thickest_mixed_layer_angstrom": 0.0, "contact_atoms": 41, "contact_atoms_over_3.6_angstrom_from_the_semiconductors": 27, "structure_from_the_learned_potential": {"lattice_angstrom": [[6.152, 5.327, 0.0], [-7.689, 2.664, 0.0], [-4.097, -1.781, 38.866]], "species": ["Sn", "Sn", "Sn", "Sn", "Sn", "Sn", "Pt", "Pt", "Pt", "Si", "Si", "Si", "Si", "Si", "Si", "Si", "Si", "C", "C", "C", "C", "C", "C", "C", "Si", "Si", "Si", "Si", "Si", "Si", "Si", "C", "C", "C", "C", "C", "C", "C", "Si", "Si", "Si", "Si", "Si", "Si", "Si", "C", "C", "C", "C", "C", "C", "C", "Si", "Si", "Si", "Si", "Si", "Si", "Si", "C", "C", "C", "C", "C", "C", "C", "Si", "Si", "Si", "Si", "Si", "Si", "Si", "C", "C", "C", "C", "C", "C", "C", "Si", "Si", "Si", "Si", "Si", "Si", "Si", "C", "C", "C", "C", "C", "C", "C", "Si", "Si", "Si", "Si", "Si", "Si", "Si", "C", "C", "C", "C", "C", "C", "C", "Si", "Si", "Si", "Si", "Si", "Si", "Si", "C", "C", "C", "C", "C", "C", "C", "Si", "Si", "Si", "Si", "Si", "Si", "Si", "Pt", "Pt", "Pt", "Pt", "Pt", "Sn", "Sn", "Sn", "Sn", "Sn", "Sn", "Pt", "Pt", "Pt", "Sn", "Sn", "Sn", "Sn", "Sn", "Sn", "Pt", "Pt", "Pt", "Sn", "Sn", "Sn", "Sn", "Sn", "Sn", "Pt", "Pt", "Pt"], "cartesian_positions_angstrom": [[-2.476, 0.898, -15.342], [-1.075, 5.402, -15.342], [-5.676, 4.369, -15.339], [3.894, 3.463, -13.278], [1.215, 6.98, -13.277], [-0.489, 2.9, -13.278], [-2.331, 0.848, -12.638], [-1.1, 5.56, -12.64], [-5.794, 4.27, -12.635], [-1.538, 7.998, -12.467], [-0.079, 5.339, -10.453], [3.125, 5.396, -10.452], [-4.693, 2.764, -10.469], [-1.58, 2.548, -10.47], [1.572, 2.594, -10.449], [-2.95, 5.355, -10.468], [-1.535, 7.995, -10.189], [1.509, 6.244, -9.893], [3.113, 3.567, -9.892], [-0.008, 3.516, -9.893], [-3.075, 3.556, -9.878], [-1.546, 0.886, -9.627], [-6.149, 3.566, -9.625], [-1.526, 6.213, -9.626], [3.095, 3.562, -7.939], [1.523, 6.232, -7.94], [-0.003, 3.535, -7.939], [-3.075, 3.554, -7.922], [-6.141, 3.558, -7.791], [-1.545, 0.896, -7.793], [-1.539, 6.208, -7.792], [1.538, 4.444, -7.328], [-3.103, 1.79, -7.265], [-1.534, 4.412, -7.265], [-4.589, 4.461, -7.265], [4.601, 4.438, -7.22], [0.01, 7.097, -7.22], [0.003, 1.792, -7.22], [0.002, 1.788, -5.338], [1.538, 4.441, -5.389], [-4.601, 4.451, -5.359], [4.605, 4.438, -5.338], [-3.09, 1.784, -5.359], [-1.536, 4.426, -5.36], [0.008, 7.098, -5.338], [-6.144, 3.555, -4.723], [3.067, 3.555, -4.723], [-3.076, 3.554, -4.721], [-1.539, 6.209, -4.723], [-1.543, 0.895, -4.723], [0.006, 3.561, -4.723], [1.541, 6.207, -4.723], [-6.152, 3.552, -2.832], [3.076, 3.552, -2.832], [-3.076, 3.552, -2.832], [-1.538, 6.215, -2.832], [-1.538, 0.888, -2.832], [0.0, 3.552, -2.832], [1.538, 6.215, -2.832], [-4.614, 2.664, -2.209], [-3.076, 5.327, -2.209], [-1.538, 2.664, -2.209], [0.0, 5.327, -2.209], [0.0, 0.0, -2.209], [1.538, 2.664, -2.209], [3.076, 5.327, -2.209], [-4.614, 2.664, -0.315], [-3.076, 5.327, -0.315], [-1.538, 2.664, -0.315], [0.0, 5.327, -0.315], [0.0, 0.0, -0.315], [1.538, 2.664, -0.315], [3.076, 5.327, -0.315], [-6.152, 3.552, 0.315], [3.076, 3.552, 0.315], [-3.076, 3.552, 0.315], [-1.538, 6.215, 0.315], [-1.538, 0.888, 0.315], [0.0, 3.552, 0.315], [1.538, 6.215, 0.315], [-6.152, 3.552, 2.203], [3.076, 3.552, 2.203], [-3.076, 3.552, 2.203], [-1.538, 6.215, 2.203], [-1.538, 0.888, 2.203], [0.0, 3.552, 2.203], [1.538, 6.215, 2.203], [0.0, 1.776, 2.826], [1.538, 4.44, 2.826], [-4.614, 4.44, 2.826], [4.614, 4.44, 2.826], [-3.076, 1.776, 2.826], [-1.538, 4.44, 2.826], [0.0, 7.103, 2.826], [-0.0, 1.775, 4.724], [1.531, 4.43, 4.713], [-4.612, 4.434, 4.723], [4.609, 4.44, 4.723], [-3.065, 1.774, 4.713], [-1.535, 4.443, 4.723], [-0.004, 7.113, 4.714], [-6.154, 3.56, 5.372], [3.069, 3.542, 5.359], [-3.065, 3.549, 5.359], [-1.542, 6.225, 5.359], [-1.529, 0.884, 5.371], [-0.008, 3.544, 5.371], [1.538, 6.214, 5.302], [1.537, 6.213, 7.156], [-3.062, 3.527, 7.246], [3.05, 3.547, 7.246], [-1.528, 6.236, 7.246], [-0.018, 3.546, 7.27], [-1.527, 0.871, 7.27], [-6.147, 3.566, 7.272], [-4.595, 2.645, 7.809], [0.003, 5.349, 7.808], [3.052, 5.316, 7.809], [-3.077, 5.324, 7.848], [-1.546, 2.64, 7.939], [1.523, 2.68, 7.942], [-7.668, 2.664, 7.942], [-3.077, 5.322, 9.692], [-4.794, 2.395, 9.678], [2.934, 5.614, 9.676], [0.32, 5.312, 9.674], [-1.811, 2.245, 9.811], [1.321, 3.115, 9.815], [-7.194, 2.632, 9.818], [-3.32, 3.526, 11.095], [3.189, 3.78, 11.097], [-1.399, 6.005, 11.097], [0.003, 1.783, 11.301], [1.55, 6.235, 12.036], [-0.167, 4.186, 12.724], [4.174, 5.747, 12.727], [-5.508, 3.423, 12.731], [-3.061, 5.334, 13.597], [1.541, 6.227, 14.715], [0.002, 1.784, 14.807], [4.089, 5.502, 15.488], [-0.356, 4.377, 15.489], [-5.262, 3.46, 15.494], [-2.63, 2.912, 16.273], [-1.195, 6.93, 16.272], [2.299, 3.497, 16.27], [4.099, 5.405, 18.214], [-0.438, 4.415, 18.216], [-5.184, 3.516, 18.218], [-2.572, 2.706, 19.057], [-1.047, 7.075, 19.056], [2.1, 3.551, 19.052], [-3.062, 5.323, 19.917], [-0.006, 1.776, 19.945], [1.545, 6.23, 19.943], [-2.561, 2.674, 21.841], [-1.028, 7.1, 21.834], [2.065, 3.552, 21.81], [-3.03, 5.291, 22.705], [-0.05, 1.76, 22.71], [1.554, 6.273, 22.71]]}, "structure_relaxed_in_r2scan": {"lattice_angstrom": [[6.152, 5.327, 0.0], [-7.689, 2.664, 0.0], [-4.117, -1.784, 38.92]], "species": ["Sn", "Sn", "Sn", "Sn", "Sn", "Sn", "Pt", "Pt", "Pt", "Si", "Si", "Si", "Si", "Si", "Si", "Si", "Si", "C", "C", "C", "C", "C", "C", "C", "Si", "Si", "Si", "Si", "Si", "Si", "Si", "C", "C", "C", "C", "C", "C", "C", "Si", "Si", "Si", "Si", "Si", "Si", "Si", "C", "C", "C", "C", "C", "C", "C", "Si", "Si", "Si", "Si", "Si", "Si", "Si", "C", "C", "C", "C", "C", "C", "C", "Si", "Si", "Si", "Si", "Si", "Si", "Si", "C", "C", "C", "C", "C", "C", "C", "Si", "Si", "Si", "Si", "Si", "Si", "Si", "C", "C", "C", "C", "C", "C", "C", "Si", "Si", "Si", "Si", "Si", "Si", "Si", "C", "C", "C", "C", "C", "C", "C", "Si", "Si", "Si", "Si", "Si", "Si", "Si", "C", "C", "C", "C", "C", "C", "C", "Si", "Si", "Si", "Si", "Si", "Si", "Si", "Pt", "Pt", "Pt", "Pt", "Pt", "Sn", "Sn", "Sn", "Sn", "Sn", "Sn", "Pt", "Pt", "Pt", "Sn", "Sn", "Sn", "Sn", "Sn", "Sn", "Pt", "Pt", "Pt", "Sn", "Sn", "Sn", "Sn", "Sn", "Sn", "Pt", "Pt", "Pt"], "cartesian_positions_angstrom": [[-2.453, 0.859, -15.369], [-1.069, 5.379, -15.36], [-5.666, 4.33, -15.344], [3.9, 3.385, -13.303], [1.232, 6.98, -13.299], [-0.534, 2.878, -13.249], [-2.335, 0.731, -12.707], [-1.073, 5.558, -12.682], [-5.824, 4.246, -12.676], [-1.54, 7.972, -12.462], [-0.081, 5.348, -10.461], [3.125, 5.396, -10.468], [-4.688, 2.757, -10.433], [-1.563, 2.58, -10.43], [1.571, 2.597, -10.469], [-2.971, 5.356, -10.434], [-1.543, 8.006, -10.189], [1.512, 6.246, -9.887], [3.108, 3.569, -9.882], [0.0, 3.531, -9.875], [-3.076, 3.56, -9.867], [-1.547, 0.894, -9.631], [-6.159, 3.568, -9.627], [-1.531, 6.226, -9.631], [3.093, 3.566, -7.934], [1.523, 6.232, -7.934], [0.001, 3.541, -7.93], [-3.077, 3.559, -7.909], [-6.147, 3.56, -7.796], [-1.545, 0.899, -7.8], [-1.539, 6.217, -7.799], [1.539, 4.447, -7.314], [-3.101, 1.791, -7.256], [-1.533, 4.422, -7.256], [-4.596, 4.462, -7.254], [4.602, 4.442, -7.216], [0.01, 7.101, -7.214], [0.0, 1.795, -7.214], [0.001, 1.788, -5.338], [1.539, 4.444, -5.382], [-4.602, 4.453, -5.356], [4.605, 4.44, -5.339], [-3.09, 1.785, -5.357], [-1.535, 4.428, -5.357], [0.007, 7.1, -5.338], [-6.145, 3.556, -4.719], [3.068, 3.557, -4.719], [-3.076, 3.554, -4.717], [-1.54, 6.212, -4.719], [-1.543, 0.895, -4.719], [0.006, 3.56, -4.719], [1.54, 6.211, -4.719], [-6.152, 3.552, -2.832], [3.076, 3.552, -2.832], [-3.076, 3.552, -2.832], [-1.538, 6.215, -2.832], [-1.538, 0.888, -2.832], [0.0, 3.552, -2.832], [1.538, 6.215, -2.832], [-4.614, 2.664, -2.209], [-3.076, 5.327, -2.209], [-1.538, 2.664, -2.209], [0.0, 5.327, -2.209], [0.0, 0.0, -2.209], [1.538, 2.664, -2.209], [3.076, 5.327, -2.209], [-4.614, 2.664, -0.315], [-3.076, 5.327, -0.315], [-1.538, 2.664, -0.315], [0.0, 5.327, -0.315], [0.0, 0.0, -0.315], [1.538, 2.664, -0.315], [3.076, 5.327, -0.315], [-6.152, 3.552, 0.315], [3.076, 3.552, 0.315], [-3.076, 3.552, 0.315], [-1.538, 6.215, 0.315], [-1.538, 0.888, 0.315], [0.0, 3.552, 0.315], [1.538, 6.215, 0.315], [-6.152, 3.552, 2.203], [3.076, 3.552, 2.203], [-3.076, 3.552, 2.203], [-1.538, 6.215, 2.203], [-1.538, 0.888, 2.203], [0.0, 3.552, 2.203], [1.538, 6.215, 2.203], [0.0, 1.776, 2.826], [1.538, 4.44, 2.826], [-4.614, 4.44, 2.826], [4.614, 4.44, 2.826], [-3.076, 1.776, 2.826], [-1.538, 4.44, 2.826], [0.0, 7.103, 2.826], [0.0, 1.777, 4.72], [1.534, 4.432, 4.715], [-4.61, 4.438, 4.725], [4.609, 4.439, 4.724], [-3.066, 1.778, 4.716], [-1.538, 4.446, 4.724], [-0.006, 7.112, 4.716], [-6.152, 3.562, 5.36], [3.07, 3.545, 5.362], [-3.066, 3.553, 5.363], [-1.544, 6.226, 5.359], [-1.53, 0.885, 5.362], [-0.009, 3.548, 5.358], [1.538, 6.217, 5.304], [1.536, 6.218, 7.159], [-3.06, 3.536, 7.259], [3.052, 3.549, 7.257], [-1.534, 6.239, 7.254], [-0.018, 3.549, 7.251], [-1.525, 0.878, 7.258], [-6.15, 3.569, 7.256], [-4.598, 2.648, 7.805], [0.003, 5.354, 7.8], [3.05, 5.324, 7.81], [-3.078, 5.329, 7.879], [-1.539, 2.641, 7.922], [1.516, 2.681, 7.916], [-7.667, 2.671, 7.92], [-3.088, 5.326, 9.732], [-4.83, 2.445, 9.671], [3.006, 5.62, 9.678], [0.283, 5.276, 9.668], [-1.757, 2.243, 9.804], [1.271, 3.103, 9.782], [-7.194, 2.661, 9.798], [-3.298, 3.487, 11.073], [3.116, 3.775, 11.069], [-1.385, 6.038, 11.084], [0.03, 1.774, 11.301], [1.572, 6.206, 11.875], [-0.166, 4.184, 12.68], [4.239, 5.616, 12.716], [-5.478, 3.416, 12.706], [-3.016, 5.261, 13.773], [1.546, 6.24, 14.597], [-0.004, 1.808, 14.706], [4.094, 5.492, 15.461], [-0.375, 4.404, 15.446], [-5.264, 3.474, 15.464], [-2.623, 2.833, 16.316], [-1.14, 6.973, 16.302], [2.247, 3.522, 16.287], [4.098, 5.424, 18.172], [-0.436, 4.439, 18.186], [-5.193, 3.543, 18.195], [-2.564, 2.72, 19.082], [-1.066, 7.091, 19.089], [2.108, 3.584, 19.08], [-3.062, 5.31, 19.968], [-0.024, 1.772, 19.974], [1.553, 6.238, 19.987], [-2.569, 2.653, 21.858], [-1.038, 7.071, 21.85], [2.068, 3.534, 21.83], [-3.02, 5.266, 22.74], [-0.077, 1.718, 22.718], [1.55, 6.269, 22.75]]}}, {"contact_face": "(111)", "contact_strains_percent": [0.7, 0.7], "area_angstrom2": 73.7, "formula": "C72Pt18Si82Sn24", "electron_barrier_eV": 1.4, "hole_barrier_eV": 1.74, "interface_energy_J_per_m2": 1.56, "rough_electron_barrier_at_the_opposite_face_eV": 1.54, "k_mesh": [4, 4, 1], "largest_force_eV_per_angstrom": 0.119, "relaxation_settled": true, "thickest_mixed_layer_angstrom": 0.1, "contact_atoms": 42, "contact_atoms_over_3.6_angstrom_from_the_semiconductors": 24, "structure_from_the_learned_potential": {"lattice_angstrom": [[9.227, 0.0, 0.0], [4.614, 7.991, 0.0], [0.593, -1.773, 35.318]], "species": ["Sn", "Sn", "Sn", "Sn", "Sn", "Sn", "Sn", "Sn", "Pt", "Pt", "Pt", "Pt", "Si", "Pt", "Si", "Si", "Si", "Si", "Si", "Si", "Si", "Si", "Si", "C", "C", "C", "C", "C", "C", "C", "C", "C", "Si", "Si", "Si", "Si", "Si", "Si", "Si", "Si", "Si", "C", "C", "C", "C", "C", "C", "C", "C", "C", "Si", "Si", "Si", "Si", "Si", "Si", "Si", "Si", "Si", "C", "C", "C", "C", "C", "C", "C", "C", "C", "Si", "Si", "Si", "Si", "Si", "Si", "Si", "Si", "Si", "C", "C", "C", "C", "C", "C", "C", "C", "C", "Si", "Si", "Si", "Si", "Si", "Si", "Si", "Si", "Si", "C", "C", "C", "C", "C", "C", "C", "C", "C", "Si", "Si", "Si", "Si", "Si", "Si", "Si", "Si", "Si", "C", "C", "C", "C", "C", "C", "C", "C", "C", "Si", "Si", "Si", "Si", "Si", "Si", "Si", "Si", "Si", "C", "C", "C", "C", "C", "C", "C", "C", "C", "Si", "Si", "Si", "Si", "Si", "Si", "Si", "Si", "Si", "C", "C", "C", "C", "C", "C", "C", "C", "C", "Si", "Si", "Si", "Si", "Si", "Si", "Si", "Si", "Si", "Pt", "Pt", "Pt", "Pt", "Pt", "Sn", "Sn", "Sn", "Sn", "Sn", "Sn", "Sn", "Sn", "Pt", "Pt", "Pt", "Pt", "Sn", "Sn", "Sn", "Sn", "Sn", "Sn", "Sn", "Sn", "Pt", "Pt", "Pt", "Pt"], "cartesian_positions_angstrom": [[6.341, 6.131, -15.591], [4.01, 2.074, -15.551], [8.606, 2.046, -15.493], [10.93, 6.053, -15.179], [1.618, 0.854, -13.714], [8.494, 4.481, -13.439], [4.214, 4.671, -13.49], [6.375, 0.885, -13.374], [6.403, 6.092, -12.906], [3.997, 2.051, -12.85], [8.703, 1.915, -12.551], [11.049, 3.778, -12.484], [8.286, 7.591, -12.481], [10.332, 6.418, -12.334], [6.182, 5.404, -10.569], [9.182, 0.146, -10.534], [4.589, 2.601, -10.509], [7.735, 2.626, -10.454], [12.22, 5.3, -10.42], [10.764, 2.726, -10.404], [10.739, 7.89, -10.302], [7.721, 7.983, -10.305], [9.277, 5.38, -10.284], [6.154, 3.568, -9.953], [4.577, 6.272, -9.955], [1.535, 0.92, -9.834], [7.643, 0.876, -9.744], [3.105, 3.543, -9.746], [9.218, 3.575, -9.741], [7.689, 6.202, -9.714], [4.642, 0.874, -9.704], [10.794, 6.178, -9.567], [6.155, 3.561, -7.976], [4.603, 6.239, -7.965], [1.533, 0.898, -7.905], [3.085, 3.549, -7.867], [7.68, 0.884, -7.861], [9.224, 3.556, -7.853], [7.688, 6.208, -7.848], [4.624, 0.888, -7.838], [10.776, 6.2, -7.737], [4.629, 4.46, -7.311], [6.137, 7.111, -7.29], [9.225, 1.774, -7.265], [6.154, 1.801, -7.261], [7.676, 4.43, -7.258], [3.073, 1.773, -7.254], [12.323, 7.108, -7.228], [10.771, 4.414, -7.209], [9.223, 7.102, -7.208], [6.152, 1.791, -5.359], [7.681, 4.435, -5.359], [9.222, 7.106, -5.328], [9.228, 1.776, -5.358], [10.768, 4.428, -5.329], [12.317, 7.106, -5.339], [3.074, 1.776, -5.355], [4.622, 4.45, -5.381], [6.144, 7.107, -5.371], [7.688, 0.894, -4.723], [9.222, 3.55, -4.719], [10.768, 6.215, -4.716], [1.536, 0.888, -4.726], [3.088, 3.552, -4.725], [4.62, 6.215, -4.723], [4.616, 0.894, -4.72], [6.147, 3.558, -4.724], [7.68, 6.214, -4.725], [7.69, 0.888, -2.832], [9.227, 3.552, -2.832], [10.765, 6.215, -2.832], [1.538, 0.888, -2.832], [3.076, 3.552, -2.832], [4.614, 6.215, -2.832], [4.614, 0.888, -2.832], [6.152, 3.552, -2.832], [7.69, 6.215, -2.832], [0.0, 0.0, -2.209], [1.538, 2.664, -2.209], [3.076, 5.327, -2.209], [3.076, 0.0, -2.209], [4.614, 2.664, -2.209], [6.152, 5.327, -2.209], [6.152, 0.0, -2.209], [7.69, 2.664, -2.209], [9.227, 5.327, -2.209], [0.0, 0.0, -0.315], [1.538, 2.664, -0.315], [3.076, 5.327, -0.315], [3.076, 0.0, -0.315], [4.614, 2.664, -0.315], [6.152, 5.327, -0.315], [6.152, 0.0, -0.315], [7.69, 2.664, -0.315], [9.227, 5.327, -0.315], [7.69, 0.888, 0.315], [9.227, 3.552, 0.315], [10.765, 6.215, 0.315], [1.538, 0.888, 0.315], [3.076, 3.552, 0.315], [4.614, 6.215, 0.315], [4.614, 0.888, 0.315], [6.152, 3.552, 0.315], [7.69, 6.215, 0.315], [7.69, 0.888, 2.203], [9.227, 3.552, 2.203], [10.765, 6.215, 2.203], [1.538, 0.888, 2.203], [3.076, 3.552, 2.203], [4.614, 6.215, 2.203], [4.614, 0.888, 2.203], [6.152, 3.552, 2.203], [7.69, 6.215, 2.203], [6.152, 1.776, 2.826], [7.69, 4.44, 2.826], [9.227, 7.103, 2.826], [9.227, 1.776, 2.826], [10.765, 4.44, 2.826], [12.303, 7.103, 2.826], [3.076, 1.776, 2.826], [4.614, 4.44, 2.826], [6.152, 7.103, 2.826], [6.159, 1.777, 4.727], [7.682, 4.439, 4.717], [9.227, 7.107, 4.704], [9.222, 1.765, 4.722], [10.763, 4.434, 4.708], [12.313, 7.103, 4.719], [3.073, 1.781, 4.726], [4.616, 4.436, 4.728], [6.149, 7.113, 4.718], [7.687, 0.88, 5.394], [9.22, 3.535, 5.325], [10.77, 6.217, 5.31], [1.535, 0.898, 5.384], [3.07, 3.555, 5.369], [4.628, 6.209, 5.361], [4.62, 0.892, 5.344], [6.151, 3.548, 5.387], [7.681, 6.225, 5.329], [10.766, 6.204, 7.171], [9.214, 3.536, 7.196], [7.692, 6.216, 7.202], [4.628, 0.893, 7.22], [4.638, 6.197, 7.253], [3.055, 3.57, 7.265], [1.531, 0.914, 7.291], [6.145, 3.545, 7.294], [7.678, 0.86, 7.31], [9.224, 5.314, 7.715], [3.102, 0.001, 7.834], [12.301, 5.353, 7.85], [4.628, 7.965, 7.886], [4.587, 2.66, 7.888], [10.732, 7.952, 7.896], [7.69, 2.651, 7.922], [6.19, 5.321, 7.922], [10.742, 2.706, 7.929], [9.17, 5.196, 9.583], [3.232, 0.319, 9.665], [12.276, 5.761, 9.721], [4.507, 7.64, 9.737], [10.55, 7.371, 9.727], [4.244, 2.48, 9.758], [6.671, 5.265, 9.79], [7.841, 2.882, 9.809], [10.5, 3.153, 9.809], [5.935, 3.378, 11.083], [9.288, 1.533, 11.066], [6.419, 7.238, 11.102], [3.051, 3.971, 11.214], [4.916, 0.53, 11.495], [8.784, 5.976, 12.231], [4.867, 5.545, 12.512], [2.415, 1.621, 12.529], [7.124, 1.468, 12.605], [11.499, 4.381, 14.025], [6.905, 4.169, 14.23], [9.268, 0.328, 14.349], [4.669, 0.355, 14.345], [4.578, 5.625, 15.243], [2.321, 1.675, 15.268], [9.189, 5.627, 15.076], [6.914, 1.635, 15.387], [9.258, 3.008, 16.163], [11.515, 6.921, 16.159], [4.564, 3.024, 16.166], [6.934, 6.93, 16.09], [4.564, 5.626, 18.041], [2.298, 1.68, 18.048], [9.268, 5.609, 17.993], [6.91, 1.65, 18.105], [11.523, 6.932, 19.008], [9.251, 2.966, 19.018], [6.914, 6.992, 18.815], [4.581, 3.002, 18.972]]}, "structure_relaxed_in_r2scan": {"lattice_angstrom": [[9.227, 0.0, 0.0], [4.614, 7.991, 0.0], [0.759, -1.726, 35.273]], "species": ["Sn", "Sn", "Sn", "Sn", "Sn", "Sn", "Sn", "Sn", "Pt", "Pt", "Pt", "Pt", "Si", "Pt", "Si", "Si", "Si", "Si", "Si", "Si", "Si", "Si", "Si", "C", "C", "C", "C", "C", "C", "C", "C", "C", "Si", "Si", "Si", "Si", "Si", "Si", "Si", "Si", "Si", "C", "C", "C", "C", "C", "C", "C", "C", "C", "Si", "Si", "Si", "Si", "Si", "Si", "Si", "Si", "Si", "C", "C", "C", "C", "C", "C", "C", "C", "C", "Si", "Si", "Si", "Si", "Si", "Si", "Si", "Si", "Si", "C", "C", "C", "C", "C", "C", "C", "C", "C", "Si", "Si", "Si", "Si", "Si", "Si", "Si", "Si", "Si", "C", "C", "C", "C", "C", "C", "C", "C", "C", "Si", "Si", "Si", "Si", "Si", "Si", "Si", "Si", "Si", "C", "C", "C", "C", "C", "C", "C", "C", "C", "Si", "Si", "Si", "Si", "Si", "Si", "Si", "Si", "Si", "C", "C", "C", "C", "C", "C", "C", "C", "C", "Si", "Si", "Si", "Si", "Si", "Si", "Si", "Si", "Si", "C", "C", "C", "C", "C", "C", "C", "C", "C", "Si", "Si", "Si", "Si", "Si", "Si", "Si", "Si", "Si", "Pt", "Pt", "Pt", "Pt", "Pt", "Sn", "Sn", "Sn", "Sn", "Sn", "Sn", "Sn", "Sn", "Pt", "Pt", "Pt", "Pt", "Sn", "Sn", "Sn", "Sn", "Sn", "Sn", "Sn", "Sn", "Pt", "Pt", "Pt", "Pt"], "cartesian_positions_angstrom": [[6.138, 6.065, -15.533], [3.86, 2.06, -15.501], [8.433, 2.002, -15.459], [10.761, 6.038, -15.175], [1.537, 0.823, -13.673], [8.384, 4.464, -13.427], [3.986, 4.766, -13.184], [6.264, 0.828, -13.347], [6.323, 6.078, -12.86], [3.979, 2.033, -12.812], [8.556, 1.843, -12.58], [10.862, 3.485, -12.662], [8.237, 7.559, -12.483], [10.273, 6.326, -12.382], [6.196, 5.408, -10.529], [9.211, 0.138, -10.517], [4.598, 2.602, -10.513], [7.743, 2.613, -10.453], [12.292, 5.354, -10.379], [10.793, 2.728, -10.446], [10.755, 7.89, -10.306], [7.739, 7.978, -10.307], [9.293, 5.373, -10.292], [6.168, 3.563, -9.952], [4.625, 6.292, -9.885], [1.561, 0.934, -9.837], [7.659, 0.867, -9.736], [3.119, 3.568, -9.784], [9.238, 3.568, -9.767], [7.714, 6.199, -9.705], [4.659, 0.876, -9.713], [10.813, 6.181, -9.577], [6.165, 3.558, -7.967], [4.622, 6.249, -7.932], [1.55, 0.907, -7.914], [3.097, 3.56, -7.889], [7.686, 0.882, -7.855], [9.237, 3.558, -7.87], [7.706, 6.207, -7.848], [4.644, 0.891, -7.849], [10.789, 6.206, -7.747], [4.639, 4.461, -7.304], [6.161, 7.12, -7.276], [9.237, 1.777, -7.264], [6.166, 1.801, -7.251], [7.69, 4.429, -7.256], [3.091, 1.781, -7.262], [12.332, 7.11, -7.214], [10.782, 4.418, -7.215], [9.236, 7.107, -7.206], [6.16, 1.791, -5.355], [7.689, 4.434, -5.359], [9.231, 7.108, -5.331], [9.236, 1.778, -5.36], [10.775, 4.429, -5.336], [12.323, 7.108, -5.335], [3.084, 1.78, -5.361], [4.63, 4.449, -5.379], [6.156, 7.111, -5.367], [7.696, 0.895, -4.72], [9.23, 3.551, -4.719], [10.775, 6.215, -4.714], [1.545, 0.892, -4.726], [3.093, 3.554, -4.725], [4.627, 6.217, -4.722], [4.622, 0.895, -4.719], [6.153, 3.558, -4.722], [7.689, 6.215, -4.723], [7.69, 0.888, -2.832], [9.227, 3.552, -2.832], [10.765, 6.215, -2.832], [1.538, 0.888, -2.832], [3.076, 3.552, -2.832], [4.614, 6.215, -2.832], [4.614, 0.888, -2.832], [6.152, 3.552, -2.832], [7.69, 6.215, -2.832], [0.0, 0.0, -2.209], [1.538, 2.664, -2.209], [3.076, 5.327, -2.209], [3.076, 0.0, -2.209], [4.614, 2.664, -2.209], [6.152, 5.327, -2.209], [6.152, 0.0, -2.209], [7.69, 2.664, -2.209], [9.227, 5.327, -2.209], [0.0, 0.0, -0.315], [1.538, 2.664, -0.315], [3.076, 5.327, -0.315], [3.076, 0.0, -0.315], [4.614, 2.664, -0.315], [6.152, 5.327, -0.315], [6.152, 0.0, -0.315], [7.69, 2.664, -0.315], [9.227, 5.327, -0.315], [7.69, 0.888, 0.315], [9.227, 3.552, 0.315], [10.765, 6.215, 0.315], [1.538, 0.888, 0.315], [3.076, 3.552, 0.315], [4.614, 6.215, 0.315], [4.614, 0.888, 0.315], [6.152, 3.552, 0.315], [7.69, 6.215, 0.315], [7.69, 0.888, 2.203], [9.227, 3.552, 2.203], [10.765, 6.215, 2.203], [1.538, 0.888, 2.203], [3.076, 3.552, 2.203], [4.614, 6.215, 2.203], [4.614, 0.888, 2.203], [6.152, 3.552, 2.203], [7.69, 6.215, 2.203], [6.152, 1.776, 2.826], [7.69, 4.44, 2.826], [9.227, 7.103, 2.826], [9.227, 1.776, 2.826], [10.765, 4.44, 2.826], [12.303, 7.103, 2.826], [3.076, 1.776, 2.826], [4.614, 4.44, 2.826], [6.152, 7.103, 2.826], [6.158, 1.774, 4.731], [7.68, 4.438, 4.717], [9.227, 7.107, 4.705], [9.222, 1.761, 4.724], [10.763, 4.434, 4.708], [12.313, 7.103, 4.722], [3.072, 1.781, 4.728], [4.617, 4.435, 4.73], [6.15, 7.113, 4.719], [7.686, 0.879, 5.396], [9.218, 3.534, 5.316], [10.769, 6.216, 5.306], [1.537, 0.896, 5.382], [3.07, 3.557, 5.367], [4.629, 6.208, 5.358], [4.617, 0.891, 5.342], [6.151, 3.546, 5.386], [7.681, 6.224, 5.323], [10.766, 6.204, 7.165], [9.213, 3.538, 7.179], [7.697, 6.214, 7.195], [4.625, 0.892, 7.218], [4.641, 6.199, 7.252], [3.059, 3.576, 7.265], [1.535, 0.912, 7.295], [6.148, 3.544, 7.3], [7.681, 0.854, 7.322], [9.224, 5.308, 7.706], [3.103, 0.001, 7.838], [12.302, 5.361, 7.846], [4.638, 7.962, 7.894], [4.583, 2.658, 7.894], [10.728, 7.948, 7.894], [7.697, 2.651, 7.914], [6.195, 5.321, 7.916], [10.74, 2.71, 7.908], [9.163, 5.191, 9.587], [3.278, 0.243, 9.683], [12.25, 5.78, 9.719], [4.555, 7.629, 9.748], [10.486, 7.348, 9.725], [4.258, 2.488, 9.766], [6.679, 5.271, 9.784], [7.867, 2.899, 9.795], [10.512, 3.13, 9.775], [5.953, 3.395, 11.071], [9.311, 1.548, 11.062], [6.432, 7.204, 11.138], [3.019, 3.954, 11.194], [4.927, 0.556, 11.501], [8.803, 5.975, 12.294], [4.837, 5.518, 12.534], [2.448, 1.593, 12.548], [7.14, 1.492, 12.623], [11.48, 4.39, 14.014], [6.9, 4.183, 14.235], [9.247, 0.328, 14.366], [4.656, 0.344, 14.348], [4.566, 5.632, 15.297], [2.33, 1.694, 15.285], [9.181, 5.601, 15.162], [6.85, 1.654, 15.436], [9.239, 2.982, 16.158], [11.495, 6.924, 16.182], [4.565, 3.031, 16.179], [6.92, 6.945, 16.113], [4.569, 5.635, 18.054], [2.282, 1.698, 18.056], [9.232, 5.614, 17.997], [6.901, 1.666, 18.112], [11.492, 6.922, 18.973], [9.235, 2.996, 18.98], [6.928, 7.011, 18.831], [4.549, 3.012, 18.992]]}}], "notes_on_the_results": {"notes": ["the chemical potentials given are in the middle of the range that the two crystals allow; the search could add or remove atoms at those, as if from a reservoir, and the interface energy includes what that gained; had the two crystals been their only source, with pure elements left over, the same cells would give about 2.4 J/m², or less if those elements reacted in turn"]}, "run_times": ["structure search with the learned potential PET-MAD, 2 runs (161 to 196 atoms): 471 to 862 s each on 16 vCPUs (AMD EPYC, Intel Xeon).", "r²SCAN relaxation in our DFT code, 2 runs (161 to 196 atoms): 87 to 329 s each on 16 vCPUs (AMD EPYC).", "r²SCAN single point in our DFT code (161 atoms): 350 s on 16 vCPUs (AMD EPYC).", "r²SCAN single point in our DFT code (196 atoms): 217 s on 16 vCPUs (AMD EPYC)."]}